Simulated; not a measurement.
{"formula": "BaHfSi3O9", "space_group": "P-6c2", "property": "vacancy", "of": {"defect": "Hf vacancy", "charge": 0}, "method": {"name": "r²SCAN supercell, relaxed in a fixed cell", "program": "dft", "known_error": "In 25 pure metals the vacancy's energy was 0.3 eV from the measured one on average and up to 1.1 eV off, and five vacancies other than O's in compounds with a gap were 0.2 to 1.1 eV too low; no alloy or metallic compound was checked, and of magnetic compounds only two oxides, whose O vacancies were 0.3 and 0.9 eV too high."}, "notes": ["Only the neutral defect was calculated, though in a crystal with a gap a charged one may cost less.", "The values leave out spin–orbit coupling.", "The remaining notes are on the crystal's structure and ground state.", "The gap in r²SCAN is typically 20 to 30% too narrow, by our tests."], "caution": "Some of these results are doubtful; see the notes after them.", "structure": {"cell": {"a": 6.772, "c": 10.021}, "sites": [["Ba", "2a", 0, 0, 0], ["Hf", "2c", "1/3", "2/3", 0], ["Si", "6k", 0.4443, 0.0529, 0.25], ["O", "6k", 0.4202, 0.2827, 0.25], ["O", "12l", 0.0869, 0.4081, 0.1165]], "relaxed_in": "r²SCAN", "starting_structure": "a calculated one from the Materials Project"}, "values": {"formation_energy_with_its_atom_put_in_its_element_eV": null, "element_as": null, "change_of_net_moment_muB": null}, "ground_state": {"method": "r²SCAN", "program": "dft", "energy_above_hull_meV_per_atom": 0, "magnetic_order": "none"}, "notes_on_the_results": {"notes": ["Those differ slightly, which adds to the error of any difference between the runs, and can by itself fail a check.", "Its energy isn't settled. Of the 50 atoms over 5.0 Å away, it moves 1 by more than the 0.5 Å that is allowed. The largest such move is O's 0.53 Å, so the supercell may be too small for it, or the crystal unstable. In a supercell of 84 atoms that repeats every 10.0 Å, the calculation gave 19.49 eV for the vacancy, against hcp Hf (space group P6_3/mmc). The cell's net moment changed by 2.00 μB. A lone vacancy's energy in this crystal may be very different, so nothing here counts as a value. A learned potential (PET-OMat) gave DFT its first guess. Six further starting structures for DFT had a new bond or two between the vacancy's anions, or one anion moved into the empty site. Those gave no clearly lower form."]}, "run_times": {"this_property": ["The learned potential PET-OMat, relaxations of a supercell with a vacancy (83 atoms, 1 defect position): 1.8 min on 16 vCPUs (AMD EPYC).", "r²SCAN relaxation in a fixed cell, 16 runs (2×2×2 k-mesh): from 18 s (83 atoms, 5 steps) to 5.5 min (83 atoms, spin-polarised, 19 steps) on 16 vCPUs (AMD EPYC), summing to 30 min.", "r²SCAN single point, 26 runs (83 atoms, spin-polarised): from 24 s to 2.3 min (both of those: 2×2×2 k-mesh) on 16 vCPUs (AMD EPYC), summing to 22 min.", "r²SCAN single point, 2 runs (28 atoms): 17 s (24 k-points) and 28 s (81 k-points) on 4 vCPUs (AMD EPYC).", "r²SCAN single point, 3 runs (83 atoms, 2×2×2 k-mesh, spin-polarised): 2.5 to 3.0 min each on 16 vCPUs (AMD EPYC), summing to 8.3 min.", "Together these used 17 vCPU-hours.", "Its runs, timed or not, include those on the perfect crystal, but not any shared ones behind its element's energy."]}}